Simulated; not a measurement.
{"formula": "Pd4Ag3Zn2", "space_group": "C2/m", "property": "plasma frequency and Fermi velocity", "method": {"name": "r²SCAN", "program": "The DFT code and BoltzTraP2 26.3.1", "known_error": "In our tests on 28 metals, its plasma frequencies missed the measured ones by 13% in the median and were mostly too high, most of all in the magnets Fe and FeSn, at 1.7 and 2.6 times the measured."}, "notes": ["BoltzTraP2 interpolated the bands from 3682 irreducible k-points. The sums over the Fermi surface are at 300 K, without spin–orbit coupling. The plasma frequency is Drude's, unscreened. All electrons are taken to have one mean free path λ, which isn't calculated. Correlations that make electrons heavier are left out."], "values": {"plasma_frequency_eV": 6.23, "rms_fermi_velocity_1e5_m_per_s": 8.81, "resistivity_times_mean_free_path_1e-16_ohm_m2": 12.1, "lowest_plasma_frequency_eV": 5.39, "highest_plasma_frequency_eV": 7.13, "resistivity_times_mean_free_path_along_best_axis_1e-16_ohm_m2": 9.83, "resistivity_times_mean_free_path_along_worst_axis_1e-16_ohm_m2": 14.9}, "structure": {"cell": {"a": 8.524, "b": 3.973, "c": 8.38, "beta": 103.64}, "sites": [["Pd", "4i", 0.0058, 0, 0.3268], ["Pd", "4i", 0.3318, 0, 0.1149], ["Ag", "2a", 0, 0, 0], ["Ag", "4i", 0.336, 0, 0.4462], ["Zn", "4i", 0.3309, 0, 0.7876]], "relaxed_in": "r²SCAN", "starting_structure": "a calculated one from the Alexandria database"}, "ground_state": {"method": "r²SCAN", "program": "dft", "energy_above_hull_meV_per_atom": 93, "magnetic_order": "none"}, "notes_on_the_results": {"notes": ["The plasma frequency is 7.13 eV at 7° from [10−1], 6.05 at 8° from [101] and 5.39 along b, with a root mean square of 6.23. On their own k-mesh, these sums have 0.29 states per eV and atom at the Fermi level.", "The resistivity times λ is 9.83 × 10⁻¹⁶ Ω m² at 2° from [10−1], 12.7 along [101] and 14.9 along b, with a harmonic mean of 12.1."]}, "run_times": {"this_property": ["r²SCAN single point with band energies, 11 runs (9 atoms, 300 k-points): from 12 s (bands at 432 k-points) to 33 s (bands at 320 k-points) on 16 vCPUs, summing to 4.2 min.", "BoltzTraP2, band interpolation and Boltzmann transport, 3 runs (9 atoms, 5 bands): from 13 s (164 irreducible k-points) to 24 s (432 irreducible k-points) on 4 vCPUs (Intel Xeon), summing to 54 s.", "BoltzTraP2, band interpolation and Boltzmann transport (9 atoms, 5 bands, 3,682 irreducible k-points): 53 s on 32 vCPUs (Intel Xeon).", "Together these used 1.7 vCPU-hours."]}}